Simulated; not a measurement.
{"formula": "Li2ScInCl6", "space_group": "R-3", "property": "electric field gradients and quadrupole couplings", "method": {"name": "r²SCAN+rVV10", "program": "dft", "known_error": "In our tests on 74 crystals, 83 quadrupole couplings of various elements lay typically 10% from the measured ones, and within 25% four times in five, though small ones can be far off."}, "notes": ["The gradients are for atoms at rest. Vzz is the tensor's principal value of largest size. A coupling is the size of eQVzz/h, for the isotope's tabulated quadrupole moment Q (Stone, IAEA, INDC(NDS)-0833, 2021).", "Spin–orbit coupling is left out, which can move the gradients at and beside In. In our tests it moved some heavy elements' by next to nothing, and Bi's in Bi₂Se₃ by over half.", "The remaining notes are on the crystal's structure and ground state.", "The gap of a halide in r²SCAN+rVV10 is typically 25 to 35% too narrow, by our tests."], "structure": {"cell": {"a": 6.329, "c": 22.279}, "sites": [["Li", "6c", 0, 0, 0.3295], ["Sc", "3a", 0, 0, 0], ["In", "3b", 0, 0, 0.5], ["Cl", "18f", -0.0017, 0.3243, 0.0628]], "relaxed_in": "r²SCAN+rVV10", "starting_structure": "a calculated one from the Alexandria database"}, "values": {"sites": {"Li": {"Vzz_1e21_V_per_m2": 0.006, "asymmetry": 0.0, "isotope": "7Li", "quadrupole_coupling_size_MHz": 0.0057, "highest_NQR_line_MHz": 0.0029}, "Sc": {"Vzz_1e21_V_per_m2": 0.36, "asymmetry": 0.0, "isotope": "45Sc", "quadrupole_coupling_size_MHz": 1.93, "highest_NQR_line_MHz": 0.414}, "In": {"Vzz_1e21_V_per_m2": -3.66, "asymmetry": 0.0, "isotope": "115In", "quadrupole_coupling_size_MHz": 68.4, "highest_NQR_line_MHz": 11.4}, "Cl": {"Vzz_1e21_V_per_m2": 4.29, "asymmetry": 0.28, "Vzz_axis": "at 13° to its shortest bond (to Sc)", "isotope": "35Cl", "quadrupole_coupling_size_MHz": 8.47, "highest_NQR_line_MHz": 4.29}}}, "ground_state": {"method": "r²SCAN+rVV10", "program": "dft", "energy_above_hull_meV_per_atom": 24, "magnetic_order": "none"}, "notes_on_the_results": {"notes": ["By Löwdin's projections, Cl's p orbital along the axis of Vzz holds 1.78 electrons, and the two across it 1.89 each on average. These counts move charge from anions to cations, so they compare only between sites with like neighbours, and to about 0.03 electron. In our tests an imbalance of under 0.2 electron followed the gradient poorly."]}, "run_times": {"this_property": ["r²SCAN+rVV10 single point with electric field gradients (10 atoms, 196 k-points): 14 s on 4 vCPUs (AMD EPYC).", "r²SCAN+rVV10 single point (10 atoms, 196 k-points): 15 s on 4 vCPUs (AMD EPYC).", "Together these used 1.9 vCPU-minutes."]}}